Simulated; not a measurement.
{"formula": "C8H10ClN3O", "space_group": "P-1", "property": "orbital make-up of the electronic states", "method": {"name": "r²SCAN+rVV10, with Löwdin's projections of the states", "program": "our DFT code", "known_error": "In our tests on 61 crystals, our DFT code and VASP agreed within 0.05 eV on a centre and 1 point on a share nine times in ten, but another choice of orbitals often changes a share by 10 to 60% of itself, and typically moves a centre by 0.1 eV, or by 0.3 for an early metal's d and 0.7 for a metal's p."}, "notes": ["Our DFT code projects the states on free atoms' orbitals, made orthogonal by Löwdin's method, and our own script averages over energy, so counts and shares are approximate.", "A shell's centre is the mean energy of the middle 80% of its filled states, over all its element's atoms, and its marks are the means around their 10% and 90% points. Its count includes its share of the bonds, so a formally empty shell has one too.", "Energies are from the valence-band top, and states are counted down to −12 eV. A shell may have gaps between its marks, so its centre is a mean and needn't be a level. Weight in a distant band can pull a mark far out, and the centre too.", "The shares of the highest filled and the lowest empty state are means over any states that are degenerate with them. Those within 0.3 eV can differ, since a flatter band nearby can outweigh that state.", "The rest of the states lies in shells that aren't named, such as most elements' outer s, or in no orbital, as between the atoms.", "The remaining notes are on the crystal's structure and ground state.", "In a crystal of molecules, the gap in r²SCAN+rVV10 was typically 35 to 45% narrower than by G₀W₀ in our tests."], "caution": "Some of these results are doubtful; see the notes after them.", "values": {"filled_shells": {"C 2p": {"electrons_per_atom": 2.8, "centre_eV": -4.93, "lower_mark_eV": -9.9, "upper_mark_eV": -1.0}, "H 1s": {"electrons_per_atom": 0.6, "centre_eV": -6.37, "lower_mark_eV": -10.2, "upper_mark_eV": -3.5}, "O 2p": {"electrons_per_atom": 5.0, "centre_eV": -3.43, "lower_mark_eV": -7.1, "upper_mark_eV": -1.2}, "N 2p": {"electrons_per_atom": 3.4, "centre_eV": -5.35, "lower_mark_eV": -10.3, "upper_mark_eV": -0.9}, "Cl 3p": {"electrons_per_atom": 5.7, "centre_eV": -0.76, "lower_mark_eV": -1.3, "upper_mark_eV": -0.5}}, "shares_within_0.3_eV_of_the_valence_band_top_percent": {"C 2p": 65, "N 2p": 28, "Cl 3p": 6, "the rest": 1}, "shares_within_0.3_eV_of_the_conduction_band_bottom_percent": {"C 2p": 66, "N 2p": 30, "the rest": 3}, "shares_of_the_highest_filled_state_percent": {"C 2p": 67, "N 2p": 25, "Cl 3p": 7, "the rest": 1}, "shares_of_the_lowest_empty_state_percent": {"C 2p": 65, "N 2p": 31, "the rest": 4}}, "structure": {"cell": {"a": 7.018, "b": 8.367, "c": 8.596, "alpha": 114.5, "beta": 99.88, "gamma": 90.13}, "sites": [["C", "2i", 0.0016, 0.3319, 0.0912], ["C", "2i", 0.0212, 0.4873, 0.2425], ["C", "2i", 0.1197, 0.4783, 0.6558], ["C", "2i", 0.1244, 0.1334, 0.8154], ["C", "2i", 0.1369, 0.2855, 0.9728], ["C", "2i", 0.2784, 0.6004, 0.7017], ["C", "2i", 0.2844, 0.1549, 0.7517], ["C", "2i", 0.2926, 0.7526, 0.8515], ["H", "2i", 0.0137, 0.0249, 0.7546], ["H", "2i", 0.1082, 0.3556, 0.5399], ["H", "2i", 0.1456, 0.5805, 0.2773], ["H", "2i", 0.1803, 0.8962, 0.0647], ["H", "2i", 0.3367, 0.8958, 0.3611], ["H", "2i", 0.3339, 0.0733, 0.6346], ["H", "2i", 0.3908, 0.5783, 0.6251], ["H", "2i", 0.4115, 0.8533, 0.8972], ["H", "2i", 0.4485, 0.8151, 0.4814], ["H", "2i", 0.5046, 0.3658, 0.8565], ["O", "2i", 0.3497, 0.7873, 0.3771], ["N", "2i", 0.1558, 0.7817, 0.9501], ["N", "2i", 0.2953, 0.3931, 0.0033], ["N", "2i", 0.3811, 0.3096, 0.8673], ["Cl", "2i", 0.3159, 0.1232, 0.2916]], "relaxed_in": "r²SCAN+rVV10", "starting_structure": "a measured one from the Crystallography Open Database"}, "ground_state": {"method": "r²SCAN+rVV10", "program": "our DFT code", "energy_above_hull_meV_per_atom": 214, "magnetic_order": "none"}, "notes_on_the_results": {"notes": ["What a shell has below the lowest energy that is counted, as in the 2s bands of N, O and F, is left out, so its count can be short. That limit may run through a band here, so the marks and centres of H 1s and N 2p may depend on it.", "The remaining notes are on the crystal's structure and ground state.", "The crystal's relaxation moved far from the starting structure."]}, "run_times": {"this_property": ["Our DFT code, r²SCAN+rVV10 single point with density of states (46 atoms, 4×4×4 k-mesh, 8×8×8 k-mesh for the density of states): 3.0 min on 16 vCPUs (Intel Xeon)."]}}